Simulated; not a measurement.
{"formula": "Bi4Ti3O12", "space_group": "Cc", "property": "piezoelectric response", "method": {"name": "r²SCAN, from the Berry phases and stresses of strained cells, the Born charges and the vibrations at Γ, at 0 K", "program": "dft", "known_error": "In our tests of r²SCAN on three crystals like wurtzite, d₃₃ was 2 to 20% from the measured one, and a soft crystal's coefficients, or those whose electrons' and atoms' parts largely cancel, can be much further off."}, "notes": ["The coefficients are the independent ones of one domain, in Voigt's notation, with x along a and y in the plane of a and b. e is for a held strain, and d for a free crystal. Both change sign in the inverted crystal.", "The values leave out spin–orbit coupling.", "The remaining notes are on the crystal's structure and ground state.", "With spin–orbit coupling a gap in r²SCAN is usually too narrow, so it needn't be nearer the real one than the gap without."], "caution": "The crystal's structure or ground state is in some doubt; see the notes after the results.", "values": {"largest_longitudinal_e_C_per_m2": 7.65, "largest_longitudinal_d_pC_per_N": 83.3, "largest_shear_d_pC_per_N": 178, "size_of_hydrostatic_d_pC_per_N": 49.2, "largest_longitudinal_g_mV_m_per_N": 64.3, "largest_thickness_coupling_k2_percent": 41.1, "largest_shear_thickness_coupling_k2_percent": 49.2, "largest_clamped_film_e31f_C_per_m2": 5.64, "largest_harvesting_figure_GPa": 21.9, "e_C_per_m2": {"e11": -2.58, "e12": -0.25, "e13": -0.21, "e15": 0.21, "e24": 5.94, "e26": -1.25, "e31": 2.08, "e32": 4.07, "e33": 5.44, "e35": -0.35}, "d_pC_per_N": {"d11": -31.0, "d12": 8.9, "d13": 7.5, "d15": 5.3, "d24": 172, "d26": -45.0, "d31": -9.9, "d32": 20.6, "d33": 36.2, "d35": -9.9}, "elastic_constants_GPa": {"C11": 118, "C12": 72.5, "C13": 50.5, "C22": 207, "C23": 16.4, "C33": 156, "C44": 36.2, "C55": 65.9, "C66": 52.5, "C15": 8.3, "C25": 7.0, "C35": 6.5, "C46": 6.5}}, "structure": {"cell": {"a": 33.182, "b": 5.397, "c": 5.457, "beta": 90.08}, "sites": [["Bi", "4a", 0, 0.2411, 0], ["Bi", "4a", 0.0768, 0.2506, 0.4926], ["Bi", "4a", 0.2231, 0.2552, 0.474], ["Bi", "4a", 0.3564, 0.2501, 0.4682], ["Ti", "4a", 0.161, 0.2487, 0.9239], ["Ti", "4a", 0.2917, 0.2468, 0.9266], ["Ti", "4a", 0.4182, 0.2478, 0.921], ["O", "4a", 0.0394, 0.4969, 0.2196], ["O", "4a", 0.0395, 0.0021, 0.7149], ["O", "4a", 0.1088, 0.2155, 0.9177], ["O", "4a", 0.1687, 0.4665, 0.6263], ["O", "4a", 0.1787, 0.0148, 0.1738], ["O", "4a", 0.234, 0.3142, 0.879], ["O", "4a", 0.2844, 0.0405, 0.6053], ["O", "4a", 0.3014, 0.4702, 0.1718], ["O", "4a", 0.3503, 0.1766, 0.8757], ["O", "4a", 0.4014, 0.4706, 0.1771], ["O", "4a", 0.4148, 0.0499, 0.6033], ["O", "4a", 0.471, 0.301, 0.9094]], "relaxed_in": "r²SCAN", "starting_structure": "a calculated one from the Materials Project"}, "ground_state": {"method": "r²SCAN", "program": "dft", "energy_above_hull_meV_per_atom": 0, "magnetic_order": "none"}, "notes_on_the_results": {"notes": ["The longitudinal e is largest in size along (x, y, z) = (−0.10, 0.70, 0.70), at +7.65 C/m². Of that, −0.20 comes from the electrons with the atoms held, and +7.85 from the atoms' shifts.", "A plate's most nearly longitudinal thickness vibration has a coupling k² of up to 41.1%, with the plate's normal along (x, y, z) = (−0.14, 0.56, 0.82). Along it, the static permittivity with the cell held is 67.0, and the stiffness against stretching is 129 GPa. A shear thickness vibration's k² is up to 49.2%, with the normal along b. Its motion is along (x, y, z) = (−0.04, 0.00, 1.00), with an e of 5.98 C/m² in size and a stiffness at zero field of 35.7 GPa. The static permittivity along that normal is 117.", "In a film that its substrate holds in the plane, the transverse coefficient e₃₁,f, which is the charge on its faces for a stretch in the plane, is up to 5.64 C/m² in size, with the film's normal along (x, y, z) = (−0.21, 0.89, 0.42). With that normal, e₃₁,f is −5.64 C/m² for a stretch along (x, y, z) = (−0.33, −0.46, 0.82), against −1.08 for one across that. Of the −5.64, +0.17 comes from the electrons with the atoms held, and −5.81 from the atoms' shifts. The harvesting figure e₃₁,f²/ε is up to 21.9 GPa, with the normal along (x, y, z) = (−0.23, 0.84, 0.49), where e₃₁,f is 5.53 C/m² in size and the film's relative permittivity is 158.", "In size, the largest longitudinal d is 83.3 pC/N, along (x, y, z) = (−0.09, 0.77, 0.63). The largest voltage coefficient g of a plate with electrodes on its faces, which is d over the free crystal's permittivity, both along its normal, is 64.3 mV m/N, along (x, y, z) = (−0.12, 0.51, 0.85). The largest shear coefficient of any cut is 178 pC/N in size, with the field along b, and the shear in a plane that contains the field. The hydrostatic coefficient, which is the polarisation that an equal pressure on all sides gives, is 49.2 pC/N in size.", "The remaining notes are on the crystal's structure and ground state.", "The ground state's band edges weren't searched for again with spin–orbit coupling, so its gap with that may be too wide.", "Without spin–orbit coupling, a wide gap in r²SCAN of an oxide of Bi is typically within about 10% of the measured edge of absorption."]}, "run_times": {"this_property": ["r²SCAN DFPT Γ-point phonons, permittivity and Born charges with their ground state (38 atoms, 30 k-points, further k-points of its own for the field's response): 6.5 min on 16 vCPUs (AMD EPYC).", "r²SCAN DFPT Γ-point phonons with their ground state (38 atoms, 120 k-points): 26 min on 16 vCPUs (AMD EPYC).", "r²SCAN single point with Berry-phase polarisation, 9 runs (38 atoms, 5×5×5 k-mesh): 48 to 95 s each on 16 vCPUs (AMD EPYC), summing to 10 min.", "Together these used 11 vCPU-hours."]}}